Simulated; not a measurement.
{"formula": "Cr3FeAl2", "space_group": "P4mm", "property": "optical response and colour of a metal", "method": {"name": "r²SCAN", "program": "dft", "known_error": "In our tests on 21 metals, its reflectance near 633 nm missed the measured one by 4 percentage points in the median, but by 19 to 28 in copper, TiN and AuAl₂, and in an earlier test by 38 in VN."}, "notes": ["The spectrum is that of independent particles, without local fields or spin–orbit coupling. The free electrons' damping isn't calculated, but taken as 0.1 eV. The transitions between bands are smeared by 0.1 eV, and their lifetimes, which would smooth peaks and dips, are left out.", "A reflectance is a flat surface's at normal incidence, and the colour is that of its mirror reflection in daylight. They and ε are means over polarisations. The film is free-standing and has that mean ε, and the sunlight is AM1.5G. The sphere is far smaller than the wavelength, and a value for a range is a mean over photon energy. The dip is the lowest clear local minimum from 390 to 750 nm, and its place is only rough.", "These are the figures of the magnetic order that is given, and can change much with that order. The plasma energy and colour can be far off if the moments are false.", "The lowest plasmon is taken as the first energy at which ε₁ rises through zero with an ε₂ under 2, or under 5 if that zero is sharp. The strongest peak of energy loss can lie far higher. Over 8 eV ε₁ often grazes zero, so the plasmon can be many eV wide, and another zero could have counted. Its energy hasn't been tested against measurement.", "The remaining notes are on the crystal's structure and ground state.", "r²SCAN puts the magnetic metals Cr, Fe and Co too low in energy beside many of their compounds, so one that has been made can seem unstable, most of all where that element is among its competing phases.", "r²SCAN can give a metal moments that are too large, or that the real one lacks, and can choose the wrong order.", "r²SCAN's large moments on Cr made several metals' volumes over 5% too large in our tests."], "structure": {"cell": {"a": 2.996, "c": 8.773}, "sites": [["Cr", "1a", 0, 0, 0], ["Cr", "1a", 0, 0, 0.3492], ["Cr", "1b", 0.5, 0.5, 0.4943], ["Fe", "1b", 0.5, 0.5, 0.8504], ["Al", "1a", 0, 0, 0.6849], ["Al", "1b", 0.5, 0.5, 0.1675]], "relaxed_in": "r²SCAN", "starting_structure": "a guess, made by putting other elements into another crystal's structure, and relaxing or resizing it with learned potentials"}, "values": {"unscreened_plasma_energy_of_free_electrons_eV": 1.76, "least_unscreened_plasma_energy_over_polarisations_eV": 1.56, "polarisation_of_plasmon_and_onset": "across c", "lowest_plasmon_eV": 17.89, "interband_onset_eV": null, "reflectance_percent": {"450 nm": 51, "550 nm": 51, "633 nm": 51, "650 nm": 50}, "permittivity_at_633_nm": {"ε1": 13, "ε2": 23}, "dip_in_reflectance": {"wavelength_nm": 690, "reflectance_percent": 49}, "interband_ε2": {"0.5 eV": 37, "0.75 eV": 41, "1 eV": 27, "1.25 eV": 28, "1.5 eV": 25, "2 eV": 25, "3 eV": 19, "5 eV": 9.5}, "colour_CIELAB": {"L*": 77, "a*": 2, "b*": 1, "C*": 2}, "sunlight_absorbed_by_an_opaque_piece_percent": 47, "daylight_through_a_10_nm_film_percent": 20, "width_of_hyperbolic_range_eV": 0.0, "absorption_of_a_small_sphere_in_water_um2_per_um3": {"400 to 700 nm": 10, "700 to 1350 nm": 4.1}, "mean_interband_ε2_from_800_to_2500_nm": 31}, "ground_state": {"method": "r²SCAN", "program": "dft", "energy_above_hull_meV_per_atom": 130, "magnetic_order": "ferrimagnetic"}, "notes_on_the_results": {"notes": ["The free electrons' plasma energy is 1.76 eV (1.9 across c and 1.6 along c). The plasmon is given for light polarised across c, where the crystal conducts best. That polarisation's ε₁ first rises through zero at 0.19 eV, but with an ε₂ of 81 that is too damped to count as a plasmon. The lowest zero that is sharp, or has little loss, is the plasmon at 17.89 eV.", "Up to 8 eV, the mean ε₂ of the transitions between bands has local peaks of 39 at 0.7 eV and 9.2 at 6.9 eV. For light polarised across c, the ε₂ of the transitions between bands is already over 1 at 0.3 eV, the lowest energy that is looked at, so no onset is given. A clear window, in which it stays under 1 just above the plasmon, is looked for only where the plasmon lies under 5 eV.", "The absorption of a small sphere of it in water has no strong, clear peak between 0.5 and 5 eV, but rises to 56 μm² per μm³ by 5 eV. The sphere's plasmon needs ε₁ near −3.5 and a small ε₂.", "From 3.11 eV to 3.91 eV, ε₁ is negative for one polarisation and positive for another, and that is the widest of several such stretches. But to count as hyperbolic it has to be larger in size than ε₂ in both, and no such range is 0.05 eV wide. Within that stretch it comes nearest at 3.34 eV, where ε is 2.5 + 18i across c and −2.5 + 17i along c."]}, "run_times": {"this_property": ["r²SCAN single point with independent-particle optics (6 atoms, 1,152 k-points, 80 bands, k·p interpolation between the k-points, spin-polarised): 2.7 min on 4 vCPUs (AMD EPYC)."]}}